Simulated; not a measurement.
{"formula": "Zr2TaFe", "space_group": "P4mm", "property": "relaxed structure and formation energy", "method": {"name": "r²SCAN", "program": "dft", "known_error": "On magnetic metals in our tests, it missed measured formation enthalpies by 0.08 eV per atom and volumes by 2% on average. Its competing phases and elements may have used any of our builds. Put on one zero, their energies agreed within 0.13 meV per atom in nine of ten, but about one magnetic run in fifty ended in another state."}, "notes": ["A learned potential took the relaxation's first steps, and DFT finished it. No distortion of lower symmetry was looked for, except any that an order of spins or orbitals brings, so the crystal may be unstable against one.", "The values with spin–orbit coupling rest on a further run, with no atom moved and the spins started along c. All the others leave it out.", "The hull is built from a list of measured and predicted phases of these elements, in the same method. Most of those were relaxed by a learned potential and then loosely by DFT, which in a few left the potential's cell as it was.", "In our tests the cohesive energies of 22 transition metals missed by 0.4 eV per atom on average, and a compound carries its elements' errors in proportion.", "The states at the Fermi level are averaged over about 0.1 eV.", "A label such as Zr1 counts that element's sites, in the structure's order.", "The formation energy is relative to ω-Zr (lower in r²SCAN than its usual form), bcc Ta and ferromagnetic bcc Fe.", "Our list of phases has no other structure of this formula, so none was compared.", "r²SCAN puts the magnetic metals Cr, Fe and Co too low in energy beside many of their compounds, so one that has been made can seem unstable, most of all where that element is among its competing phases. In our tests, the formation energies of CoSb, Co₂P, Zr₂Co, HfCo₂, FeGe, FeSi and Cr₃Si lay about 0.1 to 0.2 eV per atom above measured ones, but those of Pt's alloys with Cr or Fe (CrPt₃, FePt, FePt₃ and Fe₃Pt) lay about as far below.", "r²SCAN can give a metal moments that are too large, or that the real one lacks, and can choose the wrong order."], "caution": "Some of these results are doubtful; see the notes after them.", "structure": {"cell": {"a": 3.141, "c": 7.55}, "sites": [["Zr", "1a", 0, 0, 0], ["Zr", "1b", 0.5, 0.5, 0.311], ["Ta", "1a", 0, 0, 0.5853], ["Fe", "1b", 0.5, 0.5, 0.766]], "relaxed_in": "r²SCAN", "before_relaxation": {"source": "a calculated one from the Alexandria database", "space_group": "P4mm", "cell": {"a": 3.14, "c": 7.518}, "sites": [["Zr", "1a", 0, 0, 0], ["Zr", "1b", 0.5, 0.5, 0.3081], ["Ta", "1a", 0, 0, 0.586], ["Fe", "1b", 0.5, 0.5, 0.7662]]}}, "values": {"formation_energy_eV_per_atom": 0.033, "energy_above_hull_meV_per_atom": 111, "cohesive_energy_eV_per_atom": 5.97, "band_gap_eV": 0.0, "states_at_fermi_level_per_eV_per_atom": 0.83, "unenhanced_sommerfeld_coefficient_mJ_per_K2_per_mol_of_atoms": 1.95, "density_g_per_cm3": 9.35, "volume_Å3_per_atom": 18.62, "magnetic_order": "ferromagnetic", "kind_of_order_is_decided_in_this_method": false, "net_moment_μB_per_formula_unit": 1.31, "formation_energy_with_spin_orbit_eV_per_atom": 0.029, "band_gap_with_spin_orbit_eV": 0.0, "states_at_fermi_level_with_spin_orbit_per_eV_per_atom": 0.82, "dimensions_of_bonding": 3, "is_polar": true, "nearest_neighbours_Å": {"Ta–Fe": 2.61, "Zr–Fe": 2.84, "Zr–Ta": 3.04}, "neighbours": {"Zr1": "4 Fe at 2.84 Å, 1 Ta at 3.13 Å and 8 Zr (4 at 3.14 and 4 at 3.23 Å)", "Zr2": "4 Ta at 3.04 Å and 8 Zr (4 at 3.14 and 4 at 3.23 Å)", "Ta": "4 Fe at 2.61 Å, 5 Zr (4 at 3.04 and 1 at 3.13 Å) and 4 Ta at 3.14 Å", "Fe": "4 Ta at 2.61 Å, 4 Zr at 2.84 Å and 4 Fe at 3.14 Å"}, "lowest_mixture_of_other_formulas": [{"formula": "ZrFe2", "space_group": "Fd-3m", "share_of_atoms": 0.375, "formation_energy_eV_per_atom": -0.199, "structure_is_from": "the Materials Project"}, {"formula": "Zr", "share_of_atoms": 0.375}, {"formula": "Ta", "space_group": "P-42_1m", "share_of_atoms": 0.25, "formation_energy_eV_per_atom": -0.01, "lies_below_the_elements_reference": true, "structure_is_from": "the Materials Project"}], "energy_above_that_mixture_meV_per_atom": 111}, "notes_on_the_results": {"notes": ["The magnetic order is undecided, since the lowest states are too close to rank with confidence."]}, "run_times": {"relaxation_and_ground_state": ["The learned potential PET-OMat, first guess at the structure, which DFT may not use (4 atoms): 10 s on 4 vCPUs (AMD EPYC).", "r²SCAN single point, 15 runs: from 7 s (4 atoms, 128 k-points, spin-polarised) to 59 s (8 atoms, 288 k-points, spin-polarised, light settings) on 4 vCPUs, summing to 4.6 min.", "r²SCAN single point, 3 runs (spin-polarised): from 27 s (8 atoms, 1,350 k-points) to 30 s (16 atoms, 192 k-points, light settings) on 16 vCPUs (AMD EPYC), summing to 85 s.", "r²SCAN relaxation (4 atoms, 486 k-points, spin-polarised, 5 steps): 16 s on 4 vCPUs (AMD EPYC).", "r²SCAN relaxation, 2 runs (spin-polarised): 22 s (4 atoms, 2,700 k-points, 6 steps) and 27 s (8 atoms, 1,350 k-points, 4 steps) on 16 vCPUs (AMD EPYC).", "r²SCAN single point (4 atoms, 576 k-points, spin-polarised, light settings): 35 s on 4 vCPUs (AMD EPYC).", "r²SCAN single point with band energies (4 atoms, 2,700 k-points, bands at 270 k-points, spin-polarised): 18 s on 16 vCPUs (AMD EPYC).", "r²SCAN single point with density of states (4 atoms, 2,000 k-points, spin-polarised): 41 s on 4 vCPUs (AMD EPYC).", "r²SCAN+SOC single point with density of states (4 atoms, 2,000 k-points): 29 s on 16 vCPUs (AMD EPYC).", "Together these used 74 vCPU-minutes."]}}